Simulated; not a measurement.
{"formula": "CuAuF5", "space_group": "P-1", "property": "Bader charges", "method": {"name": "r²SCAN, with Bader's analysis of the density", "program": "our DFT code", "known_error": "In our tests on over 100 crystals, our DFT code's and VASP's mean charges of an element differed by 0.01 e in the median, and by about 0.3 e at most, in perchlorates, where our DFT code's match a calculation with all the electrons."}, "notes": ["Sites are numbered by element in the order of the structure's list, and are given only where an element's atoms differ by 0.05 e or more.", "A Bader charge is not an oxidation state: in a salt it's usually smaller, and in an alloy it also counts how the atoms share the space.", "Our own script averages the atoms' charges, and gives any maximum of the density on a bond between two like atoms of a non-metal or metalloid to those atoms.", "The values leave out spin–orbit coupling.", "The remaining notes are on the crystal's structure and ground state.", "r²SCAN can choose the wrong magnetic order, or give one to a crystal that really has none."], "caution": "The crystal's structure or ground state is in some doubt; see the notes after the results.", "structure": {"cell": {"a": 3.718, "b": 4.99, "c": 5.493, "alpha": 89.89, "beta": 83.06, "gamma": 71.29}, "sites": [["Cu", "1a", 0, 0, 0], ["Au", "1g", 0, 0.5, 0.5], ["F", "1d", 0.5, 0, 0], ["F", "2i", 0.1414, 0.6355, 0.1828], ["F", "2i", 0.1772, 0.7735, 0.6595]], "relaxed_in": "r²SCAN", "starting_structure": "a measured one from the Crystallography Open Database"}, "values": {"mean_charges_e": {"Cu": 1.51, "Au": 1.54, "F": -0.61}, "charges_of_unlike_sites_e": {"F1": -0.69, "F2": -0.58, "F3": -0.6}, "mean_basin_volumes_Å3": {"Cu": 8.5, "Au": 18.5, "F": 13.7}}, "ground_state": {"method": "r²SCAN", "program": "our DFT code", "energy_above_hull_meV_per_atom": 0, "magnetic_order": "antiferromagnetic"}, "notes_on_the_results": {"notes": ["The remaining notes are on the crystal's structure and ground state.", "Without a U, the gap in r²SCAN of a compound with moments on an open d shell can be several times too narrow."]}, "run_times": {"this_property": ["Our DFT code, r²SCAN single point with Bader charges (14 atoms, 240 k-points, spin-polarised): 18 s on 16 vCPUs (AMD EPYC)."]}}